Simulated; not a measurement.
{"formula": "Ag2WO4", "space_group": "Pnnm", "property": "orbital make-up of the electronic states", "method": {"name": "r²SCAN, with Löwdin's projections of the states", "program": "our DFT code", "known_error": "In our tests on 61 crystals, our DFT code and VASP agreed within 0.05 eV on a centre and 1 point on a share nine times in ten, but another choice of orbitals often changes a share by 10 to 60% of itself, and typically moves a centre by 0.1 eV, or by 0.3 for an early metal's d and 0.7 for a metal's p."}, "notes": ["Our DFT code projects the states on free atoms' orbitals, made orthogonal by Löwdin's method, and our own script averages over energy, so counts and shares are approximate.", "A shell's centre is the mean energy of the middle 80% of its filled states, over all its element's atoms, and its marks are the means around their 10% and 90% points. Its count includes its share of the bonds, so a formally empty shell has one too.", "What a shell has below the lowest energy that is counted, as in the 2s bands of N, O and F, is left out, so its count can be short.", "Energies are from the valence-band top, and states are counted down to −12 eV. A shell may have gaps between its marks, so its centre is a mean and needn't be a level. Weight in a distant band can pull a mark far out, and the centre too.", "The shares of the highest filled and the lowest empty state are means over any states that are degenerate with them. Those within 0.3 eV can differ, since a flatter band nearby can outweigh that state.", "These states are calculated without spin–orbit coupling, which would split W 5d.", "The remaining notes are on the crystal's structure and ground state.", "r²SCAN puts Cu's and Ag's filled d levels too high, so such a compound's gap is typically 0.8 to 1.5 eV too narrow, and can close."], "caution": "Some of these results are doubtful; see the notes after them.", "structure": {"cell": {"a": 6.169, "b": 10.135, "c": 12.126}, "sites": [["Ag", "2a", 0, 0, 0], ["Ag", "2c", 0, 0.5, 0], ["Ag", "4e", 0, 0, 0.2818], ["Ag", "8h", 0.0118, 0.2456, 0.1489], ["W", "4f", 0, 0.5, 0.3558], ["W", "4g", 0.4858, 0.7262, 0], ["O", "4g", 0.296, 0.3896, 0], ["O", "4g", 0.3391, 0.916, 0], ["O", "8h", 0.1655, 0.6535, 0.3896], ["O", "8h", 0.1857, 0.4227, 0.2637], ["O", "8h", 0.1822, 0.1748, 0.3867]], "relaxed_in": "r²SCAN", "starting_structure": "a calculated one from the Materials Cloud three-dimensional crystals database, as copied in the data set Massive Atomic Diversity"}, "values": {"filled_shells": {"Ag 4d": {"electrons_per_atom": 9.8, "centre_eV": -2.06, "lower_mark_eV": -3.9, "upper_mark_eV": -0.7}, "W 5d": {"electrons_per_atom": 3.1, "centre_eV": -4.97, "lower_mark_eV": -6.4, "upper_mark_eV": -1.9}, "O 2p": {"electrons_per_atom": 4.9, "centre_eV": -3.48, "lower_mark_eV": -5.9, "upper_mark_eV": -0.9}}, "shares_within_0.3_eV_of_the_valence_band_top_percent": {"Ag 4d": 56, "O 2p": 36, "W 5d": 3, "the rest": 5}, "shares_within_0.3_eV_of_the_conduction_band_bottom_percent": {"W 5d": 20, "Ag 4d": 9, "O 2p": 9, "the rest": 62}, "shares_of_the_highest_filled_state_percent": {"Ag 4d": 58, "O 2p": 35, "W 5d": 2, "the rest": 4}, "shares_of_the_lowest_empty_state_percent": {"W 5d": 20, "Ag 4d": 9, "O 2p": 6, "the rest": 64}}, "ground_state": {"method": "r²SCAN", "program": "our DFT code", "energy_above_hull_meV_per_atom": 0, "magnetic_order": "none"}, "notes_on_the_results": {"notes": ["The rest of the states lies in shells that aren't named, such as most elements' outer s, or in no orbital, as between the atoms. At the conduction-band bottom it is so large that the named shells are a poor description. Most metals' empty p shells aren't projected on, so their neighbours' counts and shares take in part of that weight."]}, "run_times": {"this_property": ["Our DFT code, r²SCAN single point with density of states (56 atoms, 36 k-points, 270-point k-mesh for the density of states): 3.1 min on 16 vCPUs (AMD EPYC)."]}}